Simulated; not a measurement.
{"formula": "Al3TiN4", "space_group": "Pm-3m", "property": "optical response and colour of a metal", "method": {"name": "r²SCAN", "program": "dft", "known_error": "In our tests on 21 metals, its reflectance near 633 nm missed the measured one by 4 percentage points in the median, but by 19 to 28 in copper, TiN and AuAl₂, and in an earlier test by 38 in VN."}, "notes": ["The spectrum is that of independent particles, without local fields or spin–orbit coupling. The free electrons' damping isn't calculated, but taken as 0.1 eV. The transitions between bands are smeared by 0.1 eV, and their lifetimes, which would smooth peaks and dips, are left out.", "A reflectance is a flat surface's at normal incidence, and the colour is that of its mirror reflection in daylight. They and ε are means over polarisations. The film is free-standing and has that mean ε, and the sunlight is AM1.5G. The sphere is far smaller than the wavelength, and a value for a range is a mean over photon energy. The dip is the lowest clear local minimum from 390 to 750 nm, and its place is only rough.", "These are the figures of the magnetic order that is given, and can change much with that order. The plasma energy and colour can be far off if the moments are false.", "The lowest plasmon is taken as the first energy at which ε₁ rises through zero with an ε₂ under 2, or under 5 if that zero is sharp. The strongest peak of energy loss can lie far higher."], "caution": "The crystal's structure or ground state is in some doubt; see the notes after the results.", "values": {"unscreened_plasma_energy_of_free_electrons_eV": 4.58, "lowest_plasmon_eV": 1.87, "interband_onset_eV": null, "width_of_clear_window_above_plasmon_eV": 2.02, "reflectance_percent": {"450 nm": 12, "550 nm": 4, "633 nm": 2, "650 nm": 9}, "permittivity_at_633_nm": {"ε1": 0.61, "ε2": 0.28}, "dip_in_reflectance": {"wavelength_nm": 610, "reflectance_percent": 0}, "interband_ε2": {"0.5 eV": 0.43, "0.75 eV": 0.12, "1 eV": 0.05, "1.25 eV": 0.03, "1.5 eV": 0.01, "2 eV": 0.0, "3 eV": 0.71, "5 eV": 1.9}, "colour_CIELAB": {"L*": 24, "a*": 6, "b*": -27, "C*": 28}, "sunlight_absorbed_by_an_opaque_piece_percent": 48, "daylight_through_a_10_nm_film_percent": 97, "absorption_of_a_small_sphere_in_water_um2_per_um3": {"400 to 700 nm": 2.9, "700 to 1350 nm": 41}, "mean_interband_ε2_from_800_to_2500_nm": 0.09}, "structure": {"cell": {"a": 4.109}, "sites": [["Al", "3c", 0, 0.5, 0.5], ["Ti", "1a", 0, 0, 0], ["N", "1b", 0.5, 0.5, 0.5], ["N", "3d", 0.5, 0, 0]], "relaxed_in": "r²SCAN", "starting_structure": "an ordered model of a disordered alloy, made by putting other elements into a structure from the Materials Project or the Crystallography Open Database and relaxing it with the learned potential PET-OMat"}, "ground_state": {"method": "r²SCAN", "program": "dft", "energy_above_hull_meV_per_atom": 293, "magnetic_order": "ferromagnetic", "kind_of_order_is_decided_in_this_method": false}, "notes_on_the_results": {"notes": ["With the transitions between bands, the lowest plasmon lies at 1.87 eV, where the mean ε₁ rises through zero and ε₂, with the free electrons' part, is 0.32.", "Up to 8 eV, the mean ε₂ of the transitions between bands has a local peak of 7.9 at 6.2 eV. It is already over 1 at 0.3 eV, the lowest energy that is looked at, so no onset is given. But it falls under 1 higher up. Counting only energies below 5 eV, it stays there longest from 0.39 eV, and that stretch ends at 3.88 eV. It stays under 1 from the plasmon up to 3.88 eV, which is a clear window of 2.02 eV.", "Between 0.5 and 5 eV, a small sphere of it in water absorbs with its most prominent peak at 1.50 eV, where its cross-section for each volume is 255 μm² per μm³ and ε is −3.5 + 0.63i. The sphere's plasmon needs ε₁ near −3.5 and a small ε₂.", "The remaining notes are on the crystal's structure and ground state.", "The magnetic order is undecided, since the lowest states are too close to rank with confidence. DFT often gives a metal weak moments that the real one lacks, so this one's may not be real."]}, "run_times": {"this_property": ["r²SCAN single point with independent-particle optics (8 atoms, 1,372 k-points, 31 empty bands, spin-polarised): 2.6 min on 4 vCPUs (AMD EPYC)."]}}